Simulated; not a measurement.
{"formula": "Hg(NO3)(OH)", "space_group": "P2_1/c", "property": "Seebeck coefficient against doping and temperature", "of": {"carriers": "holes"}, "method": {"name": "Boltzmann equation at a constant relaxation time, on r²SCAN's bands with spin–orbit coupling and without rVV10", "program": "The DFT code and BoltzTraP2 26.3.1", "known_error": "In our only tests with gaps over 1 eV in r²SCAN, on three oxides and TiCoSb, whose gaps reach 2.2 eV, it fell short of all 14 measured coefficients, typically by a third."}, "notes": ["BoltzTraP2 interpolated the bands from 115 k-points that symmetry leaves distinct, and misses further points near the edges by about 2 meV.", "Each mass is that of one parabolic band with as many holes and the same conductivity or Seebeck coefficient.", "The values without an axis are for grains of all orientations side by side. In so low a symmetry the axes are the conductivity's principal ones, which are found anew at each doping and temperature.", "While one sign of carrier conducts, the coefficient depends on how the relaxation time changes with energy, and not on its length. The second set of values has scattering in proportion to the density of states, which in doped crystals missed measurements by more, nearly always falling short, and sometimes had the wrong sign.", "Doping only moves the Fermi level in the static crystal's bands, which is crude at 10²¹ per cm³. Phonon drag and polarons are left out, and whether the crystal can be so doped or so heated isn't calculated.", "The remaining notes are on the crystal's structure and ground state.", "The gap in r²SCAN+rVV10 is typically 20 to 30% too narrow, by our tests."], "caution": "Some of these results are doubtful; see the notes after them.", "values": {"net_doping_per_cm3": [1e+18, 1e+19, 1e+20, 1e+21], "seebeck_coefficient_microvolt_per_K": {"300 K": [764, 566, 368, 176], "600 K": [836, 638, 439, 243], "900 K": [865, 667, 468, 270]}, "seebeck_coefficient_with_scattering_by_density_of_states_microvolt_per_K": {"300 K": [716, 517, 320, 130], "600 K": [808, 610, 412, 219], "900 K": [860, 661, 463, 268]}, "seebeck_coefficient_by_axis_microvolt_per_K": {"best conducting": {"300 K": [764, 565, 368, 178], "600 K": [844, 646, 448, 252], "900 K": [872, 673, 475, 276]}, "second": {"300 K": [754, 555, 356, 157], "600 K": [803, 605, 406, 206], "900 K": [835, 636, 438, 239]}, "third": {"300 K": [805, 606, 408, 208], "600 K": [853, 654, 456, 257], "900 K": [876, 677, 479, 280]}}, "conductivity_over_relaxation_time_1e18_per_ohm_m_s": {"300 K": [0.0033, 0.033, 0.32, 2.9], "600 K": [0.0019, 0.019, 0.19, 1.8], "900 K": [0.0014, 0.014, 0.14, 1.3]}, "conductivity_over_relaxation_time_by_axis_1e18_per_ohm_m_s": {"best conducting": {"300 K": [0.0064, 0.063, 0.63, 5.6], "600 K": [0.0039, 0.039, 0.39, 3.7], "900 K": [0.003, 0.03, 0.29, 2.8]}, "second": {"300 K": [0.0026, 0.026, 0.26, 2.3], "600 K": [0.0013, 0.013, 0.13, 1.1], "900 K": [0.0008, 0.008, 0.08, 0.74]}, "third": {"300 K": [0.00082, 0.0082, 0.082, 0.82], "600 K": [0.00061, 0.0061, 0.061, 0.58], "900 K": [0.00047, 0.0047, 0.047, 0.45]}}, "fermi_level_below_the_valence_band_top_eV": {"300 K": [-0.18, -0.12, -0.06, 0.01], "600 K": [-0.41, -0.29, -0.17, -0.05], "900 K": [-0.66, -0.48, -0.3, -0.12]}, "conductivity_mass_in_electron_masses": {"300 K": [8.6, 8.6, 8.7, 9.8], "600 K": [15, 15, 15, 16], "900 K": [20, 20, 20, 21]}, "seebeck_mass_in_electron_masses": {"300 K": [8.2, 8.1, 8.1, 7.7], "600 K": [7.1, 7.1, 7.1, 6.9], "900 K": [5.9, 5.9, 5.9, 5.7]}, "highest_power_factor_over_relaxation_time_1e10_W_per_m_K2_s": {"300 K": 8.9, "600 K": 11, "900 K": 9.8}, "doping_at_that_power_factor_per_cm3": {"300 K": 9e+20, "600 K": 1e+21, "900 K": 1e+21}, "seebeck_coefficient_at_that_power_factor_microvolt_per_K": {"300 K": 182, "600 K": 243, "900 K": 270}, "gap_of_these_bands_eV": 2.37}, "structure": {"cell": {"a": 6.517, "b": 7.163, "c": 7.621, "beta": 114.42}, "sites": [["Hg", "4e", 0.004, 0.1311, 0.2725], ["N", "4e", 0.4135, 0.159, 0.0811], ["H", "4e", 0.2754, 0.6358, 0.9502], ["O", "4e", 0.1095, 0.6305, 0.9024], ["O", "4e", 0.213, 0.1049, 0.0384], ["O", "4e", 0.4266, 0.5722, 0.2977], ["O", "4e", 0.4434, 0.2005, 0.4961]], "relaxed_in": "r²SCAN+rVV10", "starting_structure": "a calculated one from the Materials Project"}, "ground_state": {"method": "r²SCAN+rVV10", "program": "dft", "energy_above_hull_meV_per_atom": 0, "magnetic_order": "none"}, "notes_on_the_results": {"notes": ["The holes are so heavy that they may hop rather than move in bands, which the calculation assumes.", "The bands have a gap of 2.37 eV, against a gap of 2.41 eV without spin–orbit coupling.", "Within 0.3 eV of their top, the valence bands have maxima at Γ (one valley), at the zone-boundary point k = (0, 0, 0.5) (one valley, 0.04 eV lower), at the zone-boundary point k = (0, 0.5, 0) (one valley, 0.06 eV lower), at the zone-boundary point k = (0, 0, 0.5) (one valley, 0.12 eV lower) and further off at other points. Here k is in the reciprocal axes of the conventional cell. Valleys with a barrier of under 15 meV between them count as one.", "The highest power factor is sought among the dopings of 10¹⁷ to 10²¹ per cm³ that give the coefficient the carriers' own sign, and leave the Fermi level within 0.5 eV of the gap. At 600 and 900 K it is still rising at one of those limits."]}, "run_times": {"this_property": ["r²SCAN single point (28 atoms, 36 k-points): 7 s on 4 vCPUs (AMD EPYC 9R45).", "r²SCAN single point (28 atoms, 120 k-points): 10 s on 16 vCPUs (AMD EPYC).", "r²SCAN single point with band energies, 2 runs (28 atoms, 36 k-points): 8 s (bands at 16 k-points) and 14 s (bands at 92 k-points) on 16 vCPUs (AMD EPYC).", "r²SCAN+SOC single point with band energies, 3 runs (28 atoms, 36 k-points): from 25 s (bands at 68 k-points) to 39 s (bands at 35 k-points) on 16 vCPUs, summing to 93 s.", "BoltzTraP2, band interpolation and Boltzmann transport (28 atoms, 10 bands, 115 irreducible k-points): 7 s on 4 vCPUs (Intel Xeon).", "BoltzTraP2, band interpolation and search for valleys (28 atoms, 10 bands, 115 irreducible k-points): 3 s on 4 vCPUs (Intel Xeon).", "Together these used 34 vCPU-minutes."]}}